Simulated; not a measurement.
{"property": "formation energy and charge levels of a defect in a 2D semiconductor or insulator", "host": "monolayer antimonene (buckled honeycomb)", "formula": "Sb", "defect": "the atoms of SH on a site of Sb", "symbol": "SH_Sb", "series": ["Groups on a site of Sb, in monolayer antimonene, with what is put in changing", "Monolayers with SH on the site of an atom, with the host changing"], "method": "Plane-wave PAW DFT in our DFT code, on a free-standing monolayer that repeats only in its plane, with no symmetry and no vibrations. r²SCAN+rVV10 made 94 rough relaxations in a cell of 24 sites at one k-point, from different sites, remade bonds, random moves and net spins, and from the lowest neutral shapes among 120 relaxations in a learned potential. The search had no starts from the learned potential PET-MAD. In 3,051 other cases its starts gave a neutral form over 0.1 eV (4% of a typical gap) below the other first starts' in 1.0%, and such a form of another defect in 2.4%. That test covered only neutral states. r²SCAN+rVV10 relaxed the lowest few at each charge in the main cell of 72 sites at Γ, and HSE06, which has no dispersion here, relaxed the lowest few of those, and each charge's shape at the next. r²SCAN+rVV10 also tried HSE06's lowest. rev-vdW-DF2 relaxed only r²SCAN+rVV10's lowest, or failing that HSE06's. Each of these three functionals has its own lattice, which is held. Forces were brought under 0.025 eV/Å. The charges from −2 to +2 were tried. The screened hybrid is a single point on HSE06's structure. It is r²SCAN with a share of exact exchange that follows the sheet's calculated screening, from 7% at short range to 100% at long range. Spin–orbit coupling is only in the values that name it, which are single points with any moment along the normal. Each listed charge's lowest state in the main cell was tested by our DFT code's search for lower electronic states. A charged cell is corrected to a lone defect by our own form of the dielectric-slab correction (after Komsa and others, Phys. Rev. X 4, 031044), with r²SCAN+rVV10's static polarisabilities and the far atoms' potentials.", "lab_check_and_known_error": "This kind missed its lab check for levels, sites and ionisation energies, and passed it for the type of doping. The levels were measured by tunnelling in Mo and W dichalcogenides on substrates, while these sheets are free, and are themselves uncertain by 0.1 to 0.35 eV. With spin–orbit shifts added, HSE06's one-electron levels missed 21 measured depths by 0.30 eV on average (14% of the gap, against a mark of 10%), mostly by being shallower, and ordered 87% of clearly different pairs rightly. Its charge transition levels missed 12 by 0.29 eV (15%), the screened hybrid's by 0.27 (14%), and both ordered only 55% rightly. HSE06 had the measured type of doping in 24 of 26 cases, and the site, shape or spin in 10 of 14, some of them measured on thicker crystals, and two hosts' ionisation energies missed by 3% on average. Before doubtful measurements were set aside those were 25 of 29, 10 of 15 and, for three hosts, 6%. No formation energy was checked against a measurement. In r²SCAN+rVV10, and mostly in Mo and W dichalcogenides, a cell about twice as large moved formation energies and levels by 0.02 eV on average (under 1% of the mean energy or gap), though a shallow carrier's can move by 0.2. In that functional VASP repeated 49 formation energies to 0.02 eV on average (0.7% of their mean size), and 99 levels to under 0.01 eV (0.3% of the gap). In 59 cases from across this kind, a search with three times the starts found an HSE06 state that was over 0.1 eV lower (4% of a typical gap) at 10 of 195 charges, by up to 0.85 eV, though at none in a Mo or W dichalcogenide.", "definitions": "A defect counts as named while its guests stay near their sites and no other atom leaves its own by most of a bond. Other defects of the same atoms, such as swaps, weren't searched in full. Charge transition levels are thermodynamic, between the lowest shapes and spins found at each charge, and include the weakly screened energy of charging a sheet in vacuum. Of the band gaps, only the screened hybrid's and G₀W₀'s have that energy too, so a level just beyond another method's edge (a negative depth) can be inside a free sheet's gap. The screened hybrid's depths can be a few tenths of an eV too large, as its gap is mostly wider than G₀W₀'s and lacks spin–orbit coupling. A substrate or a dielectric would narrow the gap, and make donors and acceptors shallower. A carrier spreads over the cell if its mean weight on the outer half of the atoms is over 60% of that on all. A charge that is only such a carrier isn't counted, and a method that doesn't hold a charge has no value for its levels. A defect that is positive at mid-gap acts as a donor, and one that is negative as an acceptor, while a neutral one may still be a deep trap. There two charges are given where a level lies within 0.1 eV, and a neutral defect's spread carrier counts as given up. The screening length is 2π times the in-plane polarisability. One-electron levels are Kohn–Sham eigenvalues above that method's valence band, aligned by the far atoms with no charge correction. They're among the ten bands on either side of the last filled one, less those that spread over the cell. Without spin or spin–orbit coupling each holds two electrons. HSE06's solid reservoirs have r²SCAN+rVV10's cells, which are scaled to its own minimum unless they hold layers, chains or molecules. In a limit that is rich in one of the host's elements, the monolayer sets the other's, and no further compound is considered. A method in which the monolayer is unstable against its elements has no such limits. Heights count from the bent sheet, and nearest atoms are in Å from the defect's middle, with z along the normal. Moments are Hirshfeld's. A small v is a vacancy.", "notes": ["In HSE06 the level to the charge +2 lies well inside the valence band, and isn't listed.", "In HSE06 the level to the charge -2 lies well inside the conduction band, and isn't listed.", "In the screened hybrid the charge -1 is stable over less than 0.15 eV, which is within the method's error."], "host_values": {"lattice_constants_Å": {"HSE06": [4.08], "r²SCAN+rVV10": [4.071], "rev-vdW-DF2": [4.098]}, "bonds_in_HSE06_Å": {"Sb–Sb": [2.85]}, "band_gap_eV": {"HSE06": 1.8, "screened hybrid": 2.53, "r²SCAN+rVV10": 1.5, "rev-vdW-DF2": 1.22, "r²SCAN+rVV10 with spin–orbit coupling": 1.23, "G₀W₀ from r²SCAN, on HSE06's structure": 2.48}, "valence_band_from_the_vacuum_eV": {"HSE06": -5.24, "screened hybrid": -5.63, "r²SCAN+rVV10": -5.07, "rev-vdW-DF2": -4.96, "r²SCAN+rVV10 with spin–orbit coupling": -4.8}, "static_screening_length_in_r²SCAN+rVV10_Å": 31.1}, "formation_energy_when_neutral_eV": {"caution": "Some of these results are doubtful; see the notes after them.", "from α-S, H₂ gas and solid Sb (R-3m)": {"HSE06": 0.21, "r²SCAN+rVV10": 0.15, "rev-vdW-DF2": 0.14}, "with Sb from the monolayer itself": {"HSE06": 0.27, "r²SCAN+rVV10": 0.34, "rev-vdW-DF2": 0.33}, "notes_on_the_results": {"caution": ["The defect bends or strains the whole cell, so its energies depend on the cell's size, and a substrate would change them."]}}, "charge_with_the_Fermi_level_at_mid_gap": {"HSE06": "0", "screened hybrid": "0", "r²SCAN+rVV10": "0", "rev-vdW-DF2": "0"}, "charges_stable_within_the_gap": {"HSE06": [0], "screened hybrid": [0, -1]}, "charge_transition_levels": [{"transition": "(+1/0)", "caution": "Some of these results are doubtful; see the notes after them.", "from_the_vacuum_eV": {"HSE06": -5.73, "screened hybrid": -5.77, "r²SCAN+rVV10": -5.71, "rev-vdW-DF2": -5.64, "r²SCAN+rVV10 with spin–orbit coupling": -5.64}, "above_the_valence_band_eV": {"HSE06": -0.49, "screened hybrid": -0.14, "r²SCAN+rVV10": -0.64, "rev-vdW-DF2": -0.69, "r²SCAN+rVV10 with spin–orbit coupling": -0.84}, "below_the_conduction_band_eV": {"HSE06": 2.29, "screened hybrid": 2.67, "r²SCAN+rVV10": 2.14, "rev-vdW-DF2": 1.91, "r²SCAN+rVV10 with spin–orbit coupling": 2.07}, "notes_on_the_results": {"caution": ["In HSE06 at the charge 0 the group has parted, so this level includes breaking its bond. At the charge +1 the carrier is lower when spread over the cell in HSE06, where a higher state that holds it is counted."]}}, {"transition": "(0/-1)", "caution": "Some of these results are doubtful; see the notes after them.", "from_the_vacuum_eV": {"HSE06": -3.16, "screened hybrid": -3.2, "r²SCAN+rVV10": -3.22, "rev-vdW-DF2": -3.29, "r²SCAN+rVV10 with spin–orbit coupling": -3.26}, "above_the_valence_band_eV": {"HSE06": 2.09, "screened hybrid": 2.42, "r²SCAN+rVV10": 1.85, "rev-vdW-DF2": 1.67, "r²SCAN+rVV10 with spin–orbit coupling": 1.54}, "below_the_conduction_band_eV": {"HSE06": -0.28, "screened hybrid": 0.1, "r²SCAN+rVV10": -0.35, "rev-vdW-DF2": -0.45, "r²SCAN+rVV10 with spin–orbit coupling": -0.31}, "notes_on_the_results": {"caution": ["In HSE06 at the charge 0 the group has parted, so this level includes breaking its bond. At the charge -1 the carrier is lower when spread over the cell in HSE06 and r²SCAN+rVV10, where a higher state that holds it is counted."]}}], "agreement_of_the_methods": "HSE06, r²SCAN+rVV10 and rev-vdW-DF2 agree on the sign of the formation energy from the elements, and span 0.07 eV, or 33% of the largest. HSE06, screened hybrid, r²SCAN+rVV10 and rev-vdW-DF2 agree on its charge at mid-gap. From the vacuum, the 4 functionals' (+1/0) levels span 0.13 eV, or 7% of HSE06's gap. From the vacuum, the 4 functionals' (0/-1) levels span 0.13 eV, or 7% of HSE06's gap.", "states": [{"charge": 1, "method": "HSE06", "net_spin_μB": 1, "structure": "One S lies 0.47 Å sideways from a site of Sb, with 1 H at 1.37 Å and 2 Sb at 2.59 Å. From it, that site's other neighbours are 1 Sb at 3.92 Å. One H lies 0.44 Å inwards and 0.80 Å sideways from a site of Sb, with 1 S at 1.37 Å. The sheet bends by 0.2 Å across the cell.", "largest_moments_μB": ["Sb 0.59", "S 0.06"], "Bader_charges_e": ["S -0.44", "H +0.04"], "one_electron_levels_in_the_gap_eV": {"HSE06": ["1.35: up, empty, 84% on Sb, 12% on S", "0.77: down, empty, 84% on Sb, 11% on H, 5% on S", "1.39: down, empty, 84% on Sb, 12% on S"], "r²SCAN+rVV10 with spin–orbit coupling": ["0.21: empty", "0.76: empty", "0.79: empty", "1.14 (×2): empty"]}, "charge_correction_eV": 0.6, "nearest_atoms": ["S -0.55 0.32 0.91", "H 0.55 -0.32 0.38", "Sb 2.31 -1.33 -1.20", "Sb -2.24 -1.00 -0.54", "Sb -0.25 2.44 -0.54", "Sb 3.94 0.02 0.68", "Sb 1.96 -3.42 0.66", "Sb -2.27 3.69 1.03", "Sb -4.33 0.12 1.03", "Sb -2.09 -3.44 0.95", "Sb 1.93 3.53 0.96"], "next_states_found": [{"higher_by_eV": {"HSE06": 0.01}, "net_spin_μB": 1, "structure": "One S lies 0.16 Å outwards and 0.40 Å sideways from a site of Sb, with 1 H at 1.35 Å and 2 Sb at 2.59 Å. From it, that site's other neighbours are 1 Sb at 3.63 Å. One H lies 0.99 Å beyond the sheet's outer plane of atoms, leaning from its nearest atom, with 1 S at 1.35 Å. The sheet bends by 0.2 Å across the cell."}]}, {"charge": 0, "method": "HSE06", "net_spin_μB": 0, "structure": "One S lies 0.21 Å outwards and 0.43 Å sideways from a site of Sb, with 2 Sb at 2.47 Å. From it, that site's other neighbours are 1 Sb at 4.31 Å. One H lies 1.98 Å inwards and 1.17 Å sideways from a site of Sb, with 1 Sb at 1.72 Å. The sheet bends by 0.6 Å across the cell.", "Bader_charges_e": ["S -0.81", "H -0.31"], "one_electron_levels_in_the_gap_eV": {"HSE06": [], "r²SCAN+rVV10 with spin–orbit coupling": []}, "nearest_atoms": ["S -0.69 0.40 0.94", "H 0.69 -0.40 -1.43", "Sb 2.12 -1.23 -1.89", "Sb -2.30 -0.77 -0.52", "Sb -0.48 2.38 -0.52", "Sb 1.78 -3.22 0.12", "Sb 3.68 0.07 0.12", "Sb -2.37 3.78 1.08", "Sb -4.46 0.17 1.08", "Sb 1.79 3.57 0.78", "Sb -2.20 -3.33 0.78", "Sb 3.69 2.63 -1.14", "Sb -0.43 -4.51 -1.14"], "next_states_found": [{"higher_by_eV": {"HSE06": 0.2}, "net_spin_μB": 0, "structure": "One S lies 0.22 Å outwards and 1.03 Å sideways from a site of Sb, with 2 Sb at 2.47 Å. From it, that site's other neighbours are 1 Sb at 3.40 Å. One H lies 1.05 Å beyond the sheet's outer plane of atoms, leaning from its nearest atom, with 1 Sb at 1.71 Å. The sheet bends by 0.9 Å across the cell."}, {"higher_by_eV": {"HSE06": 0.57}, "net_spin_μB": 0, "structure": "One S lies 1.44 Å outwards and 0.98 Å sideways from a site of Sb, with 1 H at 1.35 Å and 1 Sb at 2.45 Å. From it, that site's other neighbours are 2 Sb at 4.30 Å. One H lies 0.91 Å outwards and 0.21 Å sideways from a site of Sb, with 1 S at 1.35 Å. Of the host's atoms, these have drawn together: Sb–Sb from 4.08 to 3.11 Å. The sheet bends by 0.5 Å across the cell."}]}, {"charge": -1, "method": "HSE06", "net_spin_μB": 1, "structure": "One S lies 1.34 Å outwards and 0.86 Å sideways from a site of Sb, with 1 H at 1.35 Å and 1 Sb at 2.45 Å. From it, that site's other neighbours are 2 Sb at 4.22 Å. One H lies 0.80 Å outwards and 0.35 Å sideways from a site of Sb, with 1 S at 1.35 Å. The sheet bends by 0.5 Å across the cell.", "largest_moments_μB": ["Sb 0.38", "Sb 0.34"], "Bader_charges_e": ["S -0.46", "H +0.00"], "one_electron_levels_in_the_gap_eV": {"HSE06": ["0.24: up, filled, 97% on Sb", "0.83: up, filled, 97% on Sb", "0.67: down, filled, 93% on Sb, 5% on H", "1.63: down, empty, 97% on Sb"], "r²SCAN+rVV10 with spin–orbit coupling": ["0.05: filled", "0.32: filled", "0.56: filled", "1.08: empty"]}, "charge_correction_eV": 0.63, "nearest_atoms": ["S 0.08 0.59 2.52", "H -0.08 -0.59 1.90", "Sb 0.04 1.80 0.39", "Sb -1.87 -1.40 -0.67", "Sb 1.95 -1.41 -0.69", "Sb 2.18 3.43 1.40", "Sb -2.12 3.42 1.39", "Sb -1.97 -3.77 0.85", "Sb -3.88 -0.34 1.06", "Sb 3.93 -0.35 1.06", "Sb 2.03 -3.78 0.84"], "next_states_found": [{"higher_by_eV": {"HSE06": 0.02}, "net_spin_μB": 1, "structure": "One S lies 1.22 Å outwards and 0.69 Å sideways from a site of Sb, with 1 H at 1.35 Å and 1 Sb at 2.46 Å. From it, that site's other neighbours are 2 Sb at 4.03 Å. One H lies 2.02 Å beyond the sheet's outer plane of atoms, leaning from its nearest atom, with 1 S at 1.35 Å. The sheet bends by 0.4 Å across the cell."}]}], "lowest_neutral_shapes_of_the_search": [{"method": "r²SCAN+rVV10, roughly, in the small cell", "above_the_lowest_eV": 0.0, "net_spin_μB": 0, "structure": "One S lies 0.25 Å outwards and 0.46 Å sideways from a site of Sb, with 2 Sb at 2.47 Å. From it, that site's other neighbours are 1 Sb at 4.28 Å. One H lies 2.02 Å inwards and 1.15 Å sideways from a site of Sb, with 1 Sb at 1.72 Å. The sheet bends by 0.3 Å across the cell."}, {"method": "r²SCAN+rVV10, roughly, in the small cell", "above_the_lowest_eV": 0.32, "net_spin_μB": 0, "structure": "One S lies 0.08 Å outwards and 1.02 Å sideways from a site of Sb, with 2 Sb at 2.48 Å. From it, that site's other neighbours are 1 Sb at 3.42 Å. One H lies 0.79 Å beyond the sheet's outer plane of atoms, leaning from its nearest atom, with 1 Sb at 1.71 Å. The sheet bends by 0.4 Å across the cell."}, {"method": "r²SCAN+rVV10, roughly, in the small cell", "above_the_lowest_eV": 0.33, "net_spin_μB": 0, "structure": "One S lies 0.15 Å outwards and 1.09 Å sideways from a site of Sb, with 2 Sb at 2.48 Å. From it, that site's other neighbours are 1 Sb at 3.57 Å. One H lies 0.54 Å beyond the sheet's outer plane of atoms, leaning from its nearest atom, with 1 Sb at 1.71 Å. The sheet bends by 0.3 Å across the cell."}, {"method": "r²SCAN+rVV10, roughly, in the small cell", "above_the_lowest_eV": 0.53, "net_spin_μB": 0, "structure": "One Sb lies 1.29 Å sideways from a site of Sb, with 1 S at 2.45 Å and 2 Sb at 2.96 Å. From it, that site's other neighbours are 1 Sb at 4.33 Å. One S lies 0.32 Å outwards and 0.48 Å sideways from a site of Sb, with 2 Sb at 2.46 Å. From it, that site's other neighbours are 1 Sb at 4.00 Å. One H lies 1.44 Å inwards and 1.09 Å sideways from a site of Sb, with 1 Sb at 1.72 Å. Those two sites are 2.85 Å apart. The sheet bends by 0.3 Å across the cell."}], "run_times": ["r²SCAN+rVV10 single point in our DFT code (24 atoms): 11 s on 4 vCPUs (AMD EPYC).", "r²SCAN+rVV10 rough relaxations of the search, up to eight in turn, in our DFT code, 18 runs (25 atoms): 52 to 972 s each on 4 vCPUs (AMD EPYC 9755).", "relaxations with a learned potential, and not DFT (25 atoms): 6 s on one shared H100.", "r²SCAN+rVV10 single point in our DFT code, 7 runs (72 to 73 atoms): 57 to 241 s each on 16 vCPUs (AMD EPYC, AMD EPYC 9755, Intel Xeon).", "r²SCAN+rVV10 relaxation in our DFT code, 18 runs (73 atoms): 203 to 1,015 s each on 16 vCPUs (AMD EPYC 9755).", "HSE06 single point in our DFT code (72 atoms): 11 s on one H200.", "HSE06 relaxation in our DFT code, 20 runs (73 atoms): 15 to 61 s each on one H100.", "HSE06 search for a lower electronic state in our DFT code, 9 runs (73 atoms): 39 to 50 s each on one H100.", "r²SCAN+rVV10 search for a lower electronic state in our DFT code, in which at least one calculation stopped for want of memory, 3 runs (73 atoms): 283 to 342 s each on 16 vCPUs (AMD EPYC 9755).", "r²SCAN+rVV10 search for a lower electronic state in our DFT code, 3 runs (73 atoms): 13 to 19 s each on one H100.", "screened hybrid single point in our DFT code (72 atoms): 38 s on one H200.", "screened hybrid single point with a search for a lower electronic state in our DFT code, 5 runs (73 atoms): 58 to 133 s each on one H100.", "rev-vdW-DF2 single point in our DFT code (72 atoms): 94 s on 16 vCPUs (Intel Xeon).", "rev-vdW-DF2 relaxation with a search for a lower electronic state in our DFT code, 5 runs (73 atoms): 184 to 706 s each on 16 vCPUs (AMD EPYC 9755).", "r²SCAN+rVV10 spin–orbit single point in our DFT code (72 atoms): 11 s on one H200.", "r²SCAN+rVV10 spin–orbit single point with a search for a lower electronic state in our DFT code, 5 runs (73 atoms): 13 to 35 s each on one H100.", "r²SCAN+rVV10 search for a lower electronic state in our DFT code, 6 runs (73 atoms): 330 to 630 s each on 16 vCPUs (AMD EPYC 9755)."]}